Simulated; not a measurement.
{"series": "Responses to fields and strains: Al0.75Sc0.25N with 3 X on cation sites and 1 cation vacancy, in a cell of 48 formula units, as a film at -1% strain", "what_changes": "the element X", "about": "These values are gathered from the members' own records, and the series may have further members that aren't given here. A pair of members is compared in the methods that have both. The methods disagree on it if two put it in opposite orders, each by more than any stated margin, and it's otherwise too close to tell if one is within that margin. Signs are counted likewise. A percentage is null where the mean size is within the margin. Agreement between methods doesn't show that they're right.", "quantities": [{"quantity": "the wurtzite phase's static permittivity along c", "methods_and_checks": ["DFT, for one domain at 0 K, from structures that the learned potential PET-MAD proposed. Each functional has its own relaxations. Against measurements, the static permittivity of stress-free cells in r²SCAN+rVV10 had errors of −35 to +15% (9 values) in AlN and its alloys."], "members": [{"member": "Hf", "r²SCAN+rVV10": 14.32, "r²SCAN": 14.36, "PBEsol": 15.4, "LDA": 15.1}, {"member": "Zr", "r²SCAN+rVV10": 14.51, "r²SCAN": 14.55, "PBEsol": 15.62, "LDA": 15.27}, {"member": "Si", "r²SCAN+rVV10": 11.85, "r²SCAN": 11.82, "PBEsol": 12.62, "LDA": 12.41}], "agreement": {"margin": 0.05, "all methods": {"on_each_member's_sign": {"agree": 3, "disagree": 0}, "on_each_pair's_order": {"agree": 3, "disagree": 0}}, "r²SCAN against r²SCAN+rVV10": {"on_each_member's_sign": {"agree": 3, "disagree": 0}, "on_each_pair's_order": {"agree": 3, "disagree": 0}, "mean_difference": 0.0167, "mean_absolute_difference_as_percent_of_the_mean_size": 0.3, "mean_absolute_difference_in_changes_between_members_as_percent_of_their_mean_size": 2.6}, "PBEsol against r²SCAN+rVV10": {"on_each_member's_sign": {"agree": 3, "disagree": 0}, "on_each_pair's_order": {"agree": 3, "disagree": 0}, "mean_difference": 0.987, "mean_absolute_difference_as_percent_of_the_mean_size": 7.3, "mean_absolute_difference_in_changes_between_members_as_percent_of_their_mean_size": 12.8}, "LDA against r²SCAN+rVV10": {"on_each_member's_sign": {"agree": 3, "disagree": 0}, "on_each_pair's_order": {"agree": 3, "disagree": 0}, "mean_difference": 0.7, "mean_absolute_difference_as_percent_of_the_mean_size": 5.2, "mean_absolute_difference_in_changes_between_members_as_percent_of_their_mean_size": 8.3}}}, {"quantity": "the wurtzite phase's e33, in C/m²", "methods_and_checks": ["DFT, for one domain at 0 K, from structures that the learned potential PET-MAD proposed. Each functional has its own relaxations. Against measurements, the constants e of stress-free cells in r²SCAN+rVV10 had errors of −13 to +24% (14 values) in AlN and its alloys."], "members": [{"member": "Hf", "r²SCAN+rVV10": 2.52, "r²SCAN": 2.46, "PBEsol": 2.69, "LDA": 2.78}, {"member": "Zr", "r²SCAN+rVV10": 2.51, "r²SCAN": 2.45, "PBEsol": 2.68, "LDA": 2.76}, {"member": "Si", "r²SCAN+rVV10": 1.96, "r²SCAN": 1.87, "PBEsol": 2.04, "LDA": 2.16}], "agreement": {"margin": 0.015, "all methods": {"on_each_member's_sign": {"agree": 3, "disagree": 0}, "on_each_pair's_order": {"agree": 2, "disagree": 0, "too_close_to_tell": 1}}, "r²SCAN against r²SCAN+rVV10": {"on_each_member's_sign": {"agree": 3, "disagree": 0}, "on_each_pair's_order": {"agree": 2, "disagree": 0, "too_close_to_tell": 1}, "mean_difference": -0.07, "mean_absolute_difference_as_percent_of_the_mean_size": 3.0, "mean_absolute_difference_in_changes_between_members_as_percent_of_their_mean_size": 5.4}, "PBEsol against r²SCAN+rVV10": {"on_each_member's_sign": {"agree": 3, "disagree": 0}, "on_each_pair's_order": {"agree": 2, "disagree": 0, "too_close_to_tell": 1}, "mean_difference": 0.14, "mean_absolute_difference_as_percent_of_the_mean_size": 6.0, "mean_absolute_difference_in_changes_between_members_as_percent_of_their_mean_size": 16.1}, "LDA against r²SCAN+rVV10": {"on_each_member's_sign": {"agree": 3, "disagree": 0}, "on_each_pair's_order": {"agree": 2, "disagree": 0, "too_close_to_tell": 1}, "mean_difference": 0.237, "mean_absolute_difference_as_percent_of_the_mean_size": 10.2, "mean_absolute_difference_in_changes_between_members_as_percent_of_their_mean_size": 10.7}}}, {"quantity": "the wurtzite phase's d33 with its plane clamped, in pm/V", "methods_and_checks": ["DFT, for one domain at 0 K, from structures that the learned potential PET-MAD proposed. Each functional has its own relaxations. Against measurements, the constants d of stress-free cells in r²SCAN+rVV10 had errors of −22 to +28% (9 values) in AlN and its alloys."], "members": [{"member": "Hf", "r²SCAN+rVV10": 10.81, "r²SCAN": 10.59, "PBEsol": 12.98, "LDA": 12.76}, {"member": "Zr", "r²SCAN+rVV10": 10.78, "r²SCAN": 10.58, "PBEsol": 12.93, "LDA": 12.68}, {"member": "Si", "r²SCAN+rVV10": 7.39, "r²SCAN": 6.99, "PBEsol": 8.5, "LDA": 8.73}], "agreement": {"margin": 0.05, "all methods": {"on_each_member's_sign": {"agree": 3, "disagree": 0}, "on_each_pair's_order": {"agree": 2, "disagree": 0, "too_close_to_tell": 1}}, "r²SCAN against r²SCAN+rVV10": {"on_each_member's_sign": {"agree": 3, "disagree": 0}, "on_each_pair's_order": {"agree": 2, "disagree": 0, "too_close_to_tell": 1}, "mean_difference": -0.273, "mean_absolute_difference_as_percent_of_the_mean_size": 2.8, "mean_absolute_difference_in_changes_between_members_as_percent_of_their_mean_size": 5.8}, "PBEsol against r²SCAN+rVV10": {"on_each_member's_sign": {"agree": 3, "disagree": 0}, "on_each_pair's_order": {"agree": 2, "disagree": 0, "too_close_to_tell": 1}, "mean_difference": 1.81, "mean_absolute_difference_as_percent_of_the_mean_size": 18.7, "mean_absolute_difference_in_changes_between_members_as_percent_of_their_mean_size": 31.0}, "LDA against r²SCAN+rVV10": {"on_each_member's_sign": {"agree": 3, "disagree": 0}, "on_each_pair's_order": {"agree": 2, "disagree": 0, "too_close_to_tell": 1}, "mean_difference": 1.73, "mean_absolute_difference_as_percent_of_the_mean_size": 17.9, "mean_absolute_difference_in_changes_between_members_as_percent_of_their_mean_size": 17.8}}}, {"quantity": "the wurtzite phase's thickness coupling kt², in %", "methods_and_checks": ["DFT, for one domain at 0 K, from structures that the learned potential PET-MAD proposed. Each functional has its own relaxations. Against measurements, the coupling of stress-free cells in r²SCAN+rVV10 had errors of −4 to +94% (7 values) in AlN and its alloys."], "members": [{"member": "Hf", "r²SCAN+rVV10": 17.7, "r²SCAN": 17.0, "PBEsol": 20.4, "LDA": 21.0}, {"member": "Zr", "r²SCAN+rVV10": 17.4, "r²SCAN": 16.8, "PBEsol": 20.1, "LDA": 20.6}, {"member": "Si", "r²SCAN+rVV10": 12.1, "r²SCAN": 11.1, "PBEsol": 13.5, "LDA": 14.7}], "agreement": {"margin": 0.15, "all methods": {"on_each_member's_sign": {"agree": 3, "disagree": 0}, "on_each_pair's_order": {"agree": 3, "disagree": 0}}, "r²SCAN against r²SCAN+rVV10": {"on_each_member's_sign": {"agree": 3, "disagree": 0}, "on_each_pair's_order": {"agree": 3, "disagree": 0}, "mean_difference": -0.767, "mean_absolute_difference_as_percent_of_the_mean_size": 4.9, "mean_absolute_difference_in_changes_between_members_as_percent_of_their_mean_size": 7.1}, "PBEsol against r²SCAN+rVV10": {"on_each_member's_sign": {"agree": 3, "disagree": 0}, "on_each_pair's_order": {"agree": 3, "disagree": 0}, "mean_difference": 2.27, "mean_absolute_difference_as_percent_of_the_mean_size": 14.4, "mean_absolute_difference_in_changes_between_members_as_percent_of_their_mean_size": 23.2}, "LDA against r²SCAN+rVV10": {"on_each_member's_sign": {"agree": 3, "disagree": 0}, "on_each_pair's_order": {"agree": 3, "disagree": 0}, "mean_difference": 3.03, "mean_absolute_difference_as_percent_of_the_mean_size": 19.3, "mean_absolute_difference_in_changes_between_members_as_percent_of_their_mean_size": 12.5}}}, {"quantity": "the wurtzite phase's C33, in GPa", "methods_and_checks": ["DFT, for one domain at 0 K, from structures that the learned potential PET-MAD proposed. Each functional has its own relaxations. Against measurements, the stiffness of stress-free cells in r²SCAN+rVV10 had errors of −16 to +14% (19 values) in AlN and its alloys."], "members": [{"member": "Hf", "r²SCAN+rVV10": 233.0, "r²SCAN": 232.0, "PBEsol": 208.0, "LDA": 218.0}, {"member": "Zr", "r²SCAN+rVV10": 233.0, "r²SCAN": 232.0, "PBEsol": 208.0, "LDA": 218.0}, {"member": "Si", "r²SCAN+rVV10": 265.0, "r²SCAN": 267.0, "PBEsol": 241.0, "LDA": 248.0}], "agreement": {"margin": 1.5, "all methods": {"on_each_member's_sign": {"agree": 3, "disagree": 0}, "on_each_pair's_order": {"agree": 2, "disagree": 0, "too_close_to_tell": 1}}, "r²SCAN against r²SCAN+rVV10": {"on_each_member's_sign": {"agree": 3, "disagree": 0}, "on_each_pair's_order": {"agree": 2, "disagree": 0, "too_close_to_tell": 1}, "mean_difference": 0.0, "mean_absolute_difference_as_percent_of_the_mean_size": 0.5, "mean_absolute_difference_in_changes_between_members_as_percent_of_their_mean_size": 9.4}, "PBEsol against r²SCAN+rVV10": {"on_each_member's_sign": {"agree": 3, "disagree": 0}, "on_each_pair's_order": {"agree": 2, "disagree": 0, "too_close_to_tell": 1}, "mean_difference": -24.7, "mean_absolute_difference_as_percent_of_the_mean_size": 10.1, "mean_absolute_difference_in_changes_between_members_as_percent_of_their_mean_size": 3.1}, "LDA against r²SCAN+rVV10": {"on_each_member's_sign": {"agree": 3, "disagree": 0}, "on_each_pair's_order": {"agree": 2, "disagree": 0, "too_close_to_tell": 1}, "mean_difference": -15.7, "mean_absolute_difference_as_percent_of_the_mean_size": 6.4, "mean_absolute_difference_in_changes_between_members_as_percent_of_their_mean_size": 6.2}}}]}